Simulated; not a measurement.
{"formula": "InSn2Se3", "space_group": "I4/mmm", "property": "plasma frequency and Fermi velocity", "method": {"name": "r²SCAN+rVV10", "program": "The DFT code and BoltzTraP2 26.3.1", "known_error": "In our tests on 28 metals, its plasma frequencies missed the measured ones by 13% in the median and were mostly too high, most of all in the magnets Fe and FeSn, at 1.7 and 2.6 times the measured."}, "notes": ["BoltzTraP2 interpolated the bands from 335 irreducible k-points. The sums over the Fermi surface are at 300 K, without spin–orbit coupling. The plasma frequency is Drude's, unscreened. All electrons are taken to have one mean free path λ, which isn't calculated. Correlations that make electrons heavier are left out."], "values": {"plasma_frequency_eV": 3.37, "rms_fermi_velocity_1e5_m_per_s": 7.09, "resistivity_times_mean_free_path_1e-16_ohm_m2": 32.3, "lowest_plasma_frequency_eV": 2.58, "highest_plasma_frequency_eV": 3.7, "resistivity_times_mean_free_path_along_best_axis_1e-16_ohm_m2": 26.3, "resistivity_times_mean_free_path_along_worst_axis_1e-16_ohm_m2": 59.3}, "structure": {"cell": {"a": 4.191, "c": 17.885}, "sites": [["In", "2a", 0, 0, 0], ["Sn", "4e", 0, 0, 0.3333], ["Se", "2b", 0, 0, 0.5], ["Se", "4e", 0, 0, 0.165]], "relaxed_in": "r²SCAN+rVV10", "starting_structure": "a calculated one from the Alexandria database"}, "ground_state": {"method": "r²SCAN+rVV10", "program": "dft", "energy_above_hull_meV_per_atom": 72, "magnetic_order": "none"}, "notes_on_the_results": {"notes": ["The plasma frequency is 3.70 eV in the ab plane and 2.58 along c, with a root mean square of 3.37. On their own k-mesh, these sums have 0.23 states per eV and atom at the Fermi level.", "The resistivity times λ is 26.3 × 10⁻¹⁶ Ω m² in the ab plane and 59.3 along c, with a harmonic mean of 32.3."]}, "run_times": {"this_property": ["r²SCAN+rVV10 single point with band energies (6 atoms, 400 k-points, bands at 60 k-points): 7 s on 4 vCPUs (AMD EPYC).", "r²SCAN+rVV10 single point with band energies, 4 runs (6 atoms, 400 k-points): from 5 s (bands at 157 k-points) to 13 s (bands at 320 k-points) on 16 vCPUs, summing to 35 s.", "BoltzTraP2, band interpolation and Boltzmann transport, 3 runs (6 atoms, 3 bands): from 5 s (335 irreducible k-points) to 6 s (157 irreducible k-points) on 4 vCPUs (Intel Xeon), summing to 17 s.", "Together these used 11 vCPU-minutes."]}}